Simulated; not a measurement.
{"formula": "BaFeSi4O10", "space_group": "P4/ncc", "property": "the elastic constants, and the bulk, shear and Young's moduli", "method": {"name": "small strains, starting from the crystal as relaxed in r²SCAN+D4", "program": "our DFT code", "run_in": "r²SCAN+D4", "as_run": ["Our DFT code strained the relaxed crystal, in r²SCAN+D4."], "by_quantity": ["bulk modulus: r²SCAN+D4, Hill's mean"], "in_general": "The cell is strained slightly along each independent direction, its atoms are relaxed, and the elastic constants are read from the stresses, in the ground state's own method and magnetic order. The moduli are Hill's means for a dense polycrystal at 0 K. They say how a perfect crystal gives at first, and nothing of when it yields or breaks. Our DFT code, VASP or ABINIT gives the forces and stresses, and our own scripts fit the constants to them. Outside our DFT code they also relax the atoms, and they correct VASP's stress for its cutoff."}, "notes": ["Our DFT code strained the relaxed crystal, in r²SCAN+D4."], "structure": {"origin_choice": 2, "cell": {"a": 7.52, "c": 16.121}, "sites": [["Ba", "4b", 0.75, 0.25, 0], ["Fe", "4c", 0.25, 0.25, 0.0911], ["Si", "16g", 0.0173, 0.0657, 0.3459], ["O", "8f", 0.5288, 0.4712, 0.25], ["O", "16g", 0.0024, 0.2209, 0.8635], ["O", "16g", 0.0254, 0.1139, 0.0897]], "relaxed_in": "r²SCAN+D4", "starting_structure": "a measured one from the Crystallography Open Database"}, "values": {"bulk_modulus_in_GPa": 92, "shear_modulus_in_GPa": 29, "Young's_modulus_in_GPa": 78}, "notes_on_the_results": {"notes": ["Elastic constants in GPa (atoms relaxed under strains of about 1%, x along a and y in the plane of a and b): C₁₁ = 164, C₁₂ = 103, C₁₃ = 63.1, C₃₃ = 96.3, C₄₄ = 20.1, C₆₆ = 46.4.", "A polycrystal, by Hill's mean: bulk modulus 91.9 GPa, shear modulus 28.5 GPa, Young's modulus 77.6 GPa, Poisson's ratio 0.36.", "A scan of these strained cells with the program dftd4 found no sharp step in D4."]}, "run_times": {"this_calculation": ["Our DFT code, r²SCAN+D4 relaxation in a fixed cell for the elastic constants, 5 runs (64 atoms, 32 k-points, spin-polarised): from 52 s (3 steps) to 3.9 min (8 steps) on 16 vCPUs (AMD EPYC), summing to 11 min.", "dftd4, D4 dispersion coefficients under strain (64 atoms): 3 s on 4 vCPUs (AMD EPYC).", "Together these used 3.1 vCPU-hours."]}}